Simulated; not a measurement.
{"formula": "PdTi4S8", "space_group": "F-43m", "property": "plasma frequency and Fermi velocity", "method": {"name": "r²SCAN", "program": "The DFT code and BoltzTraP2 26.3.1", "known_error": "In our tests on 28 metals, its plasma frequencies missed the measured ones by 13% in the median and were mostly too high, most of all in the magnets Fe and FeSn, at 1.7 and 2.6 times the measured."}, "notes": ["BoltzTraP2 interpolated the bands from 220 irreducible k-points. The sums over the Fermi surface are at 300 K, without spin–orbit coupling. The plasma frequency is Drude's, unscreened. All electrons are taken to have one mean free path λ, which isn't calculated. Correlations that make electrons heavier are left out."], "caution": "Some of these results are doubtful; see the notes after them.", "values": {"plasma_frequency_eV": 0.97, "rms_fermi_velocity_1e5_m_per_s": 2.31, "resistivity_times_mean_free_path_1e-16_ohm_m2": 136}, "structure": {"cell": {"a": 10.016}, "sites": [["Pd", "4a", 0, 0, 0], ["Ti", "16e", 0.3771, 0.3771, 0.3771], ["S", "16e", 0.1333, 0.1333, 0.1333], ["S", "16e", 0.6198, 0.6198, 0.6198]], "relaxed_in": "r²SCAN", "starting_structure": "a calculated one from the Alexandria database"}, "ground_state": {"method": "r²SCAN", "program": "dft", "energy_above_hull_meV_per_atom": 39, "magnetic_order": "none"}, "notes_on_the_results": {"notes": ["On their own k-mesh, these sums have 0.13 states per eV and atom at the Fermi level.", "In this method it has few carriers, whose number rests on a slight overlap of the bands, so these figures are only rough.", "The remaining notes are on the crystal's structure and ground state.", "The crystal lies 39 meV per atom above another structure of this formula, one built by analogy with a form of NiTi₄S₈, in space group C2/m.", "The ground state's bands, in r²SCAN, touch or overlap only slightly, and that functional can close a real gap."]}, "run_times": {"this_property": ["r²SCAN single point with band energies, 2 runs (13 atoms, 6×6×6 k-mesh): 18 s (bands at 20 k-points) and 24 s (bands at 45 k-points) on 4 vCPUs (Intel Xeon).", "r²SCAN single point with band energies, 5 runs (13 atoms, 6×6×6 k-mesh): from 13 s (bands at 84 k-points) to 25 s (bands at 320 k-points) on 16 vCPUs (AMD EPYC), summing to 98 s.", "BoltzTraP2, band interpolation and Boltzmann transport, 4 runs (13 atoms, 6 bands): from 3 s (20 irreducible k-points) to 4 s (220 irreducible k-points) on 4 vCPUs (AMD EPYC), summing to 14 s.", "Together these used 30 vCPU-minutes."]}}